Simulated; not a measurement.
{"formula": "Mo2Ni", "space_group": "I4/mmm", "property": "relaxed structure and formation energy", "method": {"name": "r²SCAN", "program": "dft", "known_error": "On alloys and other crystals with few anions or none in our tests, it missed measured formation enthalpies by 0.05 eV per atom and volumes by 1.5% on average. Its competing phases and elements may have used any of our builds. Put on one zero, their energies agreed within 0.13 meV per atom in nine of ten, but about one magnetic run in fifty ended in another state."}, "notes": ["A learned potential took the relaxation's first steps, and DFT finished it. No distortion of lower symmetry was looked for, except any that an order of spins or orbitals brings, so the crystal may be unstable against one.", "The hull is built from a list of measured and predicted phases of these elements, in the same method. Most of those were relaxed by a learned potential and then loosely by DFT, which in a few left the potential's cell as it was.", "In our tests the cohesive energies of 22 transition metals missed by 0.4 eV per atom on average, and a compound carries its elements' errors in proportion.", "The states at the Fermi level are averaged over about 0.1 eV.", "The formation energy is relative to bcc Mo and ferromagnetic fcc Ni.", "Our list of phases has no other structure of this formula, so none was compared."], "values": {"formation_energy_eV_per_atom": 0.081, "energy_above_hull_meV_per_atom": 105, "cohesive_energy_eV_per_atom": 5.22, "band_gap_eV": 0.0, "states_at_fermi_level_per_eV_per_atom": 0.79, "unenhanced_sommerfeld_coefficient_mJ_per_K2_per_mol_of_atoms": 1.87, "density_g_per_cm3": 10.01, "volume_Å3_per_atom": 13.86, "magnetic_order": "none", "dimensions_of_bonding": 3, "is_polar": false, "nearest_neighbours_Å": {"Mo–Mo": 2.61, "Ni–Ni": 2.61}, "neighbours": {"Mo": "8 Mo (4 at 2.61 and 4 at 2.96 Å) and 4 Ni at 2.64 Å [cuboctahedron]", "Ni": "4 Ni at 2.61 Å and 8 Mo at 2.64 Å [cuboctahedron]"}, "lowest_mixture_of_other_formulas": [{"formula": "Mo", "share_of_atoms": 0.556}, {"formula": "MoNi3", "space_group": "Pmmn", "share_of_atoms": 0.444, "formation_energy_eV_per_atom": -0.054, "structure_is_from": "the Materials Project"}], "energy_above_that_mixture_meV_per_atom": 105}, "structure": {"cell": {"a": 2.615, "c": 12.16}, "sites": [["Mo", "4e", 0, 0, 0.3451], ["Ni", "2a", 0, 0, 0]], "relaxed_in": "r²SCAN", "before_relaxation": {"source": "a calculated one from the Alexandria database", "space_group": "I4/mmm", "cell": {"a": 2.643, "c": 12.21}, "sites": [["Mo", "4e", 0, 0, 0.3447], ["Ni", "2a", 0, 0, 0]]}}, "notes_on_the_results": {"notes": ["No lower state came from starting with parallel or opposed spins."]}, "run_times": {"relaxation_and_ground_state": ["The learned potential PET-OMat, first guess at the structure, which DFT may not use (3 atoms): 12 s on 4 vCPUs (AMD EPYC).", "r²SCAN single point, 8 runs: from 4 s (3 atoms, 243 k-points, spin-polarised) to 13 s (6 atoms, 400 k-points, spin-polarised, light settings) on 4 vCPUs, summing to 58 s.", "r²SCAN relaxation, 2 runs (3 atoms): 6 s (1,125 k-points, 5 steps) and 15 s (5,400 k-points, 6 steps) on 4 vCPUs.", "r²SCAN single point with band energies (3 atoms, 1,125 k-points, bands at 460 k-points): 6 s on 4 vCPUs (Intel Xeon 6975P-C).", "Together these used 6.5 vCPU-minutes."]}}